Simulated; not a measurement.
{"formula": "RuGa2", "space_group": "Fddd", "property": "the formation energy and the cohesive energy", "method": {"name": "the RPA on formation and cohesion, starting from the crystal as relaxed in r²SCAN", "program": "VASP 6.6.1", "as_run": ["VASP calculated the energy by the RPA, with exact exchange, on r²SCAN's orbitals, for the structure that r²SCAN relaxed, and moved no atom."], "by_quantity": ["formation energy, cohesive energy: RPA"], "in_general": "Exact exchange plus correlation in the random-phase approximation (RPA), on r²SCAN's orbitals, for the relaxed crystal, its elements and most free atoms, without vibrations. It takes metals and magnets. In our tests it missed 41 measured formation enthalpies by 0.05 eV per atom on average, and r²SCAN by 0.07. Twelve light insulators' cohesive energies were 0.1 to 0.4 eV per atom below the measurements in Goldzak et al. (2022). VASP gives the exchange and correlation energies. In a second check, our DFT code repeats them for the crystal and most elements, but no free atom. Our own scripts combine and extrapolate runs with several cutoffs, k-meshes, boxes and frozen cores.", "caveats": ["The error is judged from the changes with the k-mesh and from tests against a second program. The cohesive energy's error also has an allowance for the free atoms, which is largest, and partly a guess, for an open d shell. Both errors leave out the RPA's own error.", "The RPA's orbitals, r²SCAN's and not PBEsol's, were chosen here partly because they matched measured energies and volumes slightly better, in tests that may have included this crystal."]}, "notes": ["VASP calculated the energy by the RPA, with exact exchange, on r²SCAN's orbitals, for the structure that r²SCAN relaxed, and moved no atom.", "The exact exchange has a correction for the frozen outer core of Ga, from separate runs with and without those shells in the valence.", "The error is judged from the changes with the k-mesh and from tests against a second program. The cohesive energy's error also has an allowance for the free atoms, which is largest, and partly a guess, for an open d shell. Both errors leave out the RPA's own error. Between two forms of one formula the elements cancel, which usually leaves an error of 0.01 to 0.025 eV per atom. The calculations went as far as 125 k-points for RuGa₂, with reduced cutoffs on the finest mesh."], "values": {"formation_energy_by_the_RPA_in_eV_per_atom": -0.47, "cohesive_energy_by_the_RPA_in_eV_per_atom": 4.48}, "structure": {"origin_choice": 2, "cell": {"a": 4.726, "b": 8.186, "c": 8.682}, "sites": [["Ru", "8a", 0.125, 0.125, 0.125], ["Ga", "16f", 0.125, 0.4556, 0.125]], "relaxed_in": "r²SCAN", "starting_structure": "a calculated one from the Materials Project"}, "notes_on_the_results": {"notes": ["Formation energy by the RPA: −0.47 ± 0.03 eV per atom, from hcp Ru (space group P6_3/mmc) and α-Ga (space group Cmce), whose energies were found beforehand. Solid Ru and Ga are as r²SCAN+rVV10 relaxed them.", "r²SCAN itself gives a formation energy of −0.439 eV per atom.", "Cohesive energy by the RPA: 4.48 ± 0.11 eV per atom, from free atoms, without zero-point motion. For comparison, it gives 6.6 ± 0.3 for hcp Ru and 2.72 for α-Ga, in eV per atom.", "r²SCAN itself gives a cohesive energy of 4.43 eV per atom. On the same structure as the RPA, exact exchange alone gives 0.7 eV per atom."], "on_the_method": {"uncertainty_of_the_calculation": {"formation energy": "0.03 eV per atom", "cohesive energy": "0.11 eV per atom"}}}, "run_times": {"this_calculation": ["Choice of k-meshes: 1 s on 4 vCPUs (AMD EPYC).", "VASP, r²SCAN ground state (6 atoms, 12×12×12 k-mesh): 9.6 min on 16 vCPUs (Intel Xeon).", "VASP, RPA@r²SCAN total energy with its ground state (6 atoms, 16 k-points, 540 eV cutoff, all bands, 360 eV response cutoff): 45 min on 32 vCPUs (AMD EPYC).", "VASP, EXX@r²SCAN energy with its ground state, 2 runs (6 atoms, 3×3×3 k-mesh): 60 s to 3.4 min each on 16 vCPUs.", "VASP, RPA@r²SCAN total energy at reduced cutoffs with its ground state (6 atoms, 16 k-points, 400 eV cutoff, bands to 220 eV, 150 eV response cutoff): 4.3 min on 16 vCPUs (Intel Xeon).", "VASP, RPA@r²SCAN total energy at reduced cutoffs with its ground state, 2 runs (6 atoms, 400 eV cutoff, bands to 220 eV, 150 eV response cutoff): 13 min (54 k-points) and 56 min (5×5×5 k-mesh) on 32 vCPUs.", "Together these used 66 vCPU-hours."]}}